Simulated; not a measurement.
{"formula": "La2MgAl7", "space_group": "P-4m2", "property": "optical response and colour of a metal", "method": {"name": "r²SCAN", "program": "dft", "known_error": "In our tests on 21 metals, its reflectance near 633 nm missed the measured one by 4 percentage points in the median, but by 19 to 28 in copper, TiN and AuAl₂, and in an earlier test by 38 in VN."}, "notes": ["The spectrum is that of independent particles, without local fields or spin–orbit coupling. The free electrons' damping isn't calculated, but taken as 0.1 eV. The transitions between bands are smeared by 0.1 eV, and their lifetimes, which would smooth peaks and dips, are left out.", "A reflectance is a flat surface's at normal incidence, and the colour is that of its mirror reflection in daylight. They and ε are means over polarisations. The film is free-standing and has that mean ε, and the sunlight is AM1.5G. The sphere is far smaller than the wavelength, and a value for a range is a mean over photon energy. The dip is the lowest clear local minimum from 390 to 750 nm, and its place is only rough.", "r²SCAN misplaces the f levels of La, so the transitions from or to them are unreliable.", "The lowest plasmon is taken as the first energy at which ε₁ rises through zero with an ε₂ under 2, or under 5 if that zero is sharp. The strongest peak of energy loss can lie far higher. Over 8 eV ε₁ often grazes zero, so the plasmon can be many eV wide, and another zero could have counted. Its energy hasn't been tested against measurement."], "values": {"unscreened_plasma_energy_of_free_electrons_eV": 3.97, "least_unscreened_plasma_energy_over_polarisations_eV": 3.74, "polarisation_of_plasmon_and_onset": "along c", "lowest_plasmon_eV": 13.08, "interband_onset_eV": null, "reflectance_percent": {"450 nm": 63, "550 nm": 59, "633 nm": 60, "650 nm": 60}, "permittivity_at_633_nm": {"ε1": -2.0, "ε2": 27}, "dip_in_reflectance": {"wavelength_nm": 560, "reflectance_percent": 59}, "interband_ε2": {"0.5 eV": 59, "0.75 eV": 46, "1 eV": 35, "1.25 eV": 30, "1.5 eV": 30, "2 eV": 26, "3 eV": 18, "5 eV": 6.2}, "plasmonic_quality_−ε1/ε2_at_633_nm": 0.07, "colour_CIELAB": {"L*": 81, "a*": 1, "b*": -3, "C*": 3}, "sunlight_absorbed_by_an_opaque_piece_percent": 37, "daylight_through_a_10_nm_film_percent": 17, "width_of_hyperbolic_range_eV": 0.0, "absorption_of_a_small_sphere_in_water_um2_per_um3": {"400 to 700 nm": 11, "700 to 1350 nm": 4.6}, "mean_interband_ε2_from_800_to_2500_nm": 38}, "structure": {"cell": {"a": 4.384, "c": 11.359}, "sites": [["La", "2g", 0, 0.5, 0.2587], ["Mg", "1a", 0, 0, 0], ["Al", "1b", 0.5, 0.5, 0], ["Al", "1c", 0.5, 0.5, 0.5], ["Al", "1d", 0, 0, 0.5], ["Al", "2g", 0, 0.5, 0.6327], ["Al", "2g", 0, 0.5, 0.8575]], "relaxed_in": "r²SCAN", "starting_structure": "a calculated one from the Alexandria database"}, "ground_state": {"method": "r²SCAN", "program": "dft", "energy_above_hull_meV_per_atom": 18, "magnetic_order": "none"}, "notes_on_the_results": {"notes": ["The free electrons' plasma energy is 3.97 eV (3.7 across c and 4.4 along c). The plasmon is given for light polarised along c, where the crystal conducts best. With the transitions between bands, the lowest plasmon lies at 13.08 eV, where that polarisation's ε₁ rises through zero and ε₂, with the free electrons' part, is 0.11.", "For light polarised along c, the ε₂ of the transitions between bands is already over 1 at 0.3 eV, the lowest energy that is looked at, so no onset is given. A clear window, in which it stays under 1 just above the plasmon, is looked for only where the plasmon lies under 5 eV.", "At 633 nm, depending on the polarisation, it reflects 60% across c and 58% along c, a contrast of 2 points.", "The absorption of a small sphere of it in water has no strong, clear peak between 0.5 and 5 eV, but rises to 73 μm² per μm³ by 5 eV. The sphere's plasmon needs ε₁ near −3.5 and a small ε₂.", "From 1.27 eV to 1.76 eV, ε₁ is negative for one polarisation and positive for another. But to count as hyperbolic it has to be larger in size than ε₂ in both, and no such range is 0.05 eV wide. Within that stretch it comes nearest at 1.36 eV, where ε is 2.2 + 32i across c and −1.9 + 28i along c."]}, "run_times": {"this_property": ["r²SCAN single point with independent-particle optics (10 atoms, 294 k-points, 86 empty bands, k·p interpolation between the k-points): 5.4 min on 4 vCPUs (AMD EPYC)."]}}